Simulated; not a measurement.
{"material": "TaRu on AlSb(001)", "family": "metallic compounds on III–V and II–VI semiconductors", "design": {"semiconductor": "AlSb", "face": "(001)", "contact": "TaRu"}, "name": "TaRu on AlSb(001)", "semiconductor": "AlSb", "semiconductor_face": "(001)", "contact": "TaRu", "contact_structure": "relaxed from COD 1523017", "contact_space_group": "P4/mmm", "spin": "none, so any magnetic order is left out", "terminating_element": null, "segregated_element": null, "method": "Periodic cells of alternating semiconductor and contact, each with two interfaces and its own orientation of the contact, which takes the strain. The learned potential PET-MAD chose each cell's endings and arrangement. Our DFT code then relaxed all but the semiconductor's middle in r²SCAN (PAW, 480 eV). A barrier joins r²SCAN's Fermi level to the bulk's HSE06 band edges through the electrostatic potential in that middle, with spin–orbit coupling in the valence edge. It and the interface energy are means of the cell's two interfaces. The interface energy is against the bulk semiconductor and the strained contact, whose strain energy is the learned potential's, at the chemical potentials given, which are in the middle of any range that is left free, and against the pure element for any added atoms. That with no reservoir has each cell at the potentials that favour it least, of those that the two crystals allow. A relaxation has settled once its forces are under 0.12 eV/Å and the next step promises under 0.03 eV, or once they are under 0.35 eV/Å and two steps have gained under 0.03 eV.", "check_against_measurements": {"summary": "This method failed its comparison with measurements on such contacts. Against 47 published barriers of cleanly laid contacts on III–V crystals, nearly all pure metals and two on an antimony-covered face, it was 0.30 eV off (root mean square), and 0.19 eV too low on average. The difference between two contacts on one crystal was 0.22 eV off, which is worse than the 0.17 eV of predicting none, though the difference between two semiconductors under one metal did beat that. These compounds, the ordered alloys and interface energies are unchecked. So these values are this method's, and aren't known to be a real contact's.", "properties": {}}, "notes": ["every interface is clean and at 0 K; the search lets the outer 3 to 4 Å of each crystal mix, which for a reactive metal can take up most or all of the contact, as that may be only 11 Å thick", "the search is short and can miss the lowest arrangement, and the barriers have no image lowering or band bending", "the k-mesh is shifted to leave out the zone's centre, so states at a band's very edge aren't sampled; a negative barrier means that the Fermi level lies in the band, and its size is rough", "VASP supplied the band edges' small steps from the k-mesh to the true extrema, and the spin–orbit shift"], "caution": "Some of these results are doubtful; see the notes after them.", "electron_barrier_eV": 0.98, "hole_barrier_eV": 0.59, "hse06_band_gap_eV": 1.57, "interface_energy_J_per_m2": -0.28, "interface_energy_with_no_reservoir_J_per_m2": 0.18, "values_are": "means over the cells", "cells_without_a_result": 0, "barrier_standard_error_eV": 0.29, "barrier_standard_error_is": "from the difference between a cell's two interfaces", "chemical_potentials_against_the_elements_eV": {"Al": -0.27, "Sb": -0.27, "Ta": -0.35, "Ru": -0.35}, "cells": [{"contact_face": "(001)", "contact_strains_percent": [1.4, 1.4], "area_angstrom2": 38.2, "formula": "Al19Ru20Sb16Ta16", "electron_barrier_eV": 0.98, "hole_barrier_eV": 0.59, "interface_energy_J_per_m2": -0.28, "rough_electron_barriers_at_the_semiconductors_upper_and_lower_faces_from_the_field_in_its_middle_eV": [0.69, 1.26], "depth_of_the_deepest_atom_whose_bonding_differs_from_the_bulks_angstrom": 3.8, "k_mesh": [4, 4, 1], "largest_force_eV_per_angstrom": 0.085, "relaxation_settled": true, "thickest_mixed_layer_angstrom": 0.0, "contact_atoms": 36, "contact_atoms_over_3.6_angstrom_from_the_semiconductors": 20, "structure_from_the_learned_potential": {"lattice_angstrom": [[4.37, 4.37, 0.0], [-4.37, 4.37, 0.0], [-2.106, -1.892, 39.771]], "species": ["Ru", "Ru", "Ru", "Ru", "Ta", "Ta", "Ta", "Ta", "Ru", "Ru", "Ru", "Ru", "Al", "Al", "Al", "Sb", "Al", "Sb", "Sb", "Al", "Al", "Sb", "Sb", "Al", "Al", "Sb", "Sb", "Al", "Al", "Sb", "Sb", "Al", "Al", "Sb", "Sb", "Al", "Al", "Sb", "Sb", "Al", "Al", "Sb", "Sb", "Sb", "Al", "Al", "Al", "Ru", "Ru", "Ru", "Ru", "Ta", "Ta", "Ta", "Ta", "Ru", "Ru", "Ru", "Ru", "Ta", "Ta", "Ta", "Ta", "Ru", "Ru", "Ru", "Ru", "Ta", "Ta", "Ta", "Ta"], "cartesian_positions_angstrom": [[2.104, 6.563, -14.31], [2.105, 2.192, -14.311], [-0.087, 4.378, -14.29], [4.294, 4.377, -14.306], [-0.08, 6.588, -12.677], [-0.079, 2.166, -12.677], [-2.294, 4.378, -12.666], [2.127, 4.376, -12.662], [-0.065, 4.376, -11.17], [2.113, 6.58, -11.118], [2.114, 2.172, -11.116], [4.301, 4.377, -10.963], [2.031, 4.379, -9.661], [-0.055, 2.289, -9.65], [-0.054, 6.47, -9.65], [-2.205, 4.378, -9.288], [3.932, 4.374, -7.911], [0.003, 2.424, -6.925], [0.004, 6.32, -6.926], [-2.185, 2.185, -5.408], [2.185, 2.185, -5.408], [-2.185, 4.37, -3.863], [2.185, 4.37, -3.863], [0.0, 0.0, -2.318], [0.0, 4.37, -2.318], [0.0, 2.185, -0.772], [0.0, 6.555, -0.772], [2.185, 6.555, 0.772], [2.185, 2.185, 0.772], [-2.185, 4.37, 2.318], [2.185, 4.37, 2.318], [0.0, 0.0, 3.863], [0.0, 4.37, 3.863], [0.0, 2.185, 5.408], [0.0, 6.555, 5.408], [-2.186, 2.193, 6.894], [2.184, 2.176, 6.999], [2.185, 4.454, 8.492], [-2.183, 4.284, 8.522], [-0.017, 8.716, 10.063], [0.017, 4.347, 10.068], [-0.678, 6.53, 11.527], [0.68, 2.155, 11.527], [2.174, 4.697, 13.807], [0.036, 2.463, 14.157], [-0.057, 6.834, 14.16], [-2.198, 4.684, 14.298], [-2.197, 2.463, 15.613], [-0.004, 4.652, 15.65], [-0.02, 0.283, 15.654], [2.173, 2.477, 15.71], [2.175, 4.67, 17.216], [-0.018, 2.475, 17.22], [-0.002, 6.844, 17.222], [-2.195, 4.659, 17.241], [-2.195, 2.473, 18.852], [-0.004, 4.662, 18.852], [-0.016, 0.293, 18.852], [2.174, 2.484, 18.865], [-0.017, 2.48, 20.524], [-2.192, 4.655, 20.521], [2.177, 4.674, 20.528], [0.002, 6.849, 20.524], [-0.008, 4.667, 22.164], [2.176, 2.481, 22.128], [-2.192, 2.482, 22.184], [-0.008, 0.297, 22.162], [0.004, 2.483, 23.8], [-2.188, 4.674, 23.794], [2.182, 4.661, 23.796], [-0.01, 6.853, 23.794]]}, "structure_relaxed_in_r2scan": {"lattice_angstrom": [[4.37, 4.37, 0.0], [-4.37, 4.37, 0.0], [-2.034, -1.939, 39.71]], "species": ["Ru", "Ru", "Ru", "Ru", "Ta", "Ta", "Ta", "Ta", "Ru", "Ru", "Ru", "Ru", "Al", "Al", "Al", "Sb", "Al", "Sb", "Sb", "Al", "Al", "Sb", "Sb", "Al", "Al", "Sb", "Sb", "Al", "Al", "Sb", "Sb", "Al", "Al", "Sb", "Sb", "Al", "Al", "Sb", "Sb", "Al", "Al", "Sb", "Sb", "Sb", "Al", "Al", "Al", "Ru", "Ru", "Ru", "Ru", "Ta", "Ta", "Ta", "Ta", "Ru", "Ru", "Ru", "Ru", "Ta", "Ta", "Ta", "Ta", "Ru", "Ru", "Ru", "Ru", "Ta", "Ta", "Ta", "Ta"], "cartesian_positions_angstrom": [[2.044, 6.558, -14.187], [2.046, 2.186, -14.056], [-0.143, 4.373, -14.184], [4.232, 4.369, -14.039], [-0.13, 6.555, -12.59], [-0.148, 2.189, -12.593], [-2.328, 4.366, -12.574], [2.046, 4.378, -12.566], [-0.144, 4.371, -11.064], [2.046, 6.578, -11.032], [2.047, 2.163, -11.016], [4.248, 4.372, -10.939], [1.917, 4.369, -9.518], [-0.131, 2.245, -9.571], [-0.132, 6.5, -9.571], [-2.294, 4.379, -9.189], [3.696, 4.369, -7.748], [0.003, 2.455, -6.897], [0.004, 6.283, -6.896], [-2.185, 2.185, -5.408], [2.185, 2.185, -5.408], [-2.185, 4.37, -3.863], [2.185, 4.37, -3.863], [0.0, 0.0, -2.318], [0.0, 4.37, -2.318], [0.0, 2.185, -0.772], [0.0, 6.555, -0.772], [2.185, 6.555, 0.772], [2.185, 2.185, 0.772], [-2.185, 4.37, 2.318], [2.185, 4.37, 2.318], [0.0, 0.0, 3.863], [0.0, 4.37, 3.863], [0.0, 2.185, 5.408], [0.0, 6.555, 5.408], [-2.185, 2.201, 6.883], [2.185, 2.191, 6.989], [2.183, 4.463, 8.469], [-2.184, 4.296, 8.489], [-0.016, 8.729, 10.028], [0.015, 4.359, 10.034], [-0.691, 6.543, 11.491], [0.69, 2.167, 11.493], [2.174, 4.643, 13.817], [0.04, 2.433, 14.16], [-0.056, 6.801, 14.16], [-2.19, 4.643, 14.331], [-2.193, 2.427, 15.554], [0.016, 4.626, 15.594], [-0.027, 0.255, 15.62], [2.178, 2.462, 15.668], [2.186, 4.628, 17.203], [-0.004, 2.435, 17.217], [-0.009, 6.822, 17.217], [-2.202, 4.639, 17.24], [-2.194, 2.446, 18.655], [-0.002, 4.632, 18.651], [-0.016, 0.263, 18.805], [2.176, 2.455, 18.808], [-0.098, 2.546, 20.533], [-2.102, 4.547, 20.537], [2.082, 4.729, 20.537], [0.078, 6.735, 20.534], [-0.005, 4.637, 22.418], [2.177, 2.457, 21.952], [-2.192, 2.453, 22.416], [-0.011, 0.271, 21.953], [0.087, 2.357, 23.781], [-2.259, 4.709, 23.795], [2.269, 4.545, 23.787], [-0.078, 6.894, 23.792]]}}], "notes_on_the_results": {"notes": ["a negative interface energy may mean that the two crystals gain by reacting, or may come from where a free chemical potential was put in its range. The barrier is that of the arrangements found, and another search could give a different one", "the search could add or remove atoms at the chemical potentials given, as if from a reservoir, and the interface energy includes what that gained; had the two crystals been their only source, with pure elements left over, the same cells would give 0.18 J/m², or less if those elements reacted in turn", "the learned potential has this contact's own cell up to 4% from r²SCAN's, so its choice of cells, and the strain energy that the interface energy rests on, are less sure"]}, "run_times": ["structure search with the learned potential PET-MAD, 3 runs (71 to 151 atoms): 451 to 742 s each on 16 vCPUs (AMD EPYC, Intel Xeon).", "r²SCAN relaxation in our DFT code (71 atoms): 125 s on 16 vCPUs (AMD EPYC).", "r²SCAN single point in our DFT code (71 atoms): 156 s on 16 vCPUs (AMD EPYC)."]}